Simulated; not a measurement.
{"formula": "SrZrP2", "space_group": "R-3m", "property": "optical response and colour of a metal", "method": {"name": "r²SCAN", "program": "dft", "known_error": "In our tests on 21 metals, its reflectance near 633 nm missed the measured one by 4 percentage points in the median, but by 19 to 28 in copper, TiN and AuAl₂, and in an earlier test by 38 in VN."}, "notes": ["The spectrum is that of independent particles, without local fields or spin–orbit coupling. The free electrons' damping isn't calculated, but taken as 0.1 eV. The transitions between bands are smeared by 0.1 eV, and their lifetimes, which would smooth peaks and dips, are left out.", "A reflectance is a flat surface's at normal incidence, and the colour is that of its mirror reflection in daylight. They and ε are means over polarisations. The film is free-standing and has that mean ε, and the sunlight is AM1.5G. The sphere is far smaller than the wavelength, and a value for a range is a mean over photon energy. The dip is the lowest clear local minimum from 390 to 750 nm, and its place is only rough.", "The lowest plasmon is taken as the first energy at which ε₁ rises through zero with an ε₂ under 2, or under 5 if that zero is sharp. The strongest peak of energy loss can lie far higher. Over 8 eV ε₁ often grazes zero, so the plasmon can be many eV wide, and another zero could have counted. Its energy hasn't been tested against measurement."], "values": {"unscreened_plasma_energy_of_free_electrons_eV": 1.76, "least_unscreened_plasma_energy_over_polarisations_eV": 1.5, "polarisation_of_plasmon_and_onset": "across c", "lowest_plasmon_eV": 15.95, "interband_onset_eV": null, "reflectance_percent": {"450 nm": 24, "550 nm": 41, "633 nm": 43, "650 nm": 43}, "permittivity_at_633_nm": {"ε1": 3.5, "ε2": 14}, "dip_in_reflectance": {"wavelength_nm": 440, "reflectance_percent": 24}, "interband_ε2": {"0.5 eV": 0.6, "0.75 eV": 1.2, "1 eV": 10, "1.25 eV": 20, "1.5 eV": 19, "2 eV": 13, "3 eV": 4.9, "5 eV": 9.7}, "colour_CIELAB": {"L*": 69, "a*": -1, "b*": 20, "C*": 20}, "sunlight_absorbed_by_an_opaque_piece_percent": 59, "daylight_through_a_10_nm_film_percent": 42, "width_of_hyperbolic_range_eV": 0.0, "absorption_of_a_small_sphere_in_water_um2_per_um3": {"400 to 700 nm": 17, "700 to 1350 nm": 4.6}, "mean_interband_ε2_from_800_to_2500_nm": 11}, "structure": {"cell": {"a": 3.936, "c": 20.681}, "sites": [["Sr", "3a", 0, 0, 0], ["Zr", "3b", 0, 0, 0.5], ["P", "6c", 0, 0, 0.2369]], "relaxed_in": "r²SCAN", "starting_structure": "a calculated one, made by putting other elements into a structure from the Materials Project or the Crystallography Open Database and relaxing it with the learned potential PET-OMat"}, "ground_state": {"method": "r²SCAN", "program": "dft", "energy_above_hull_meV_per_atom": 0, "magnetic_order": "none"}, "notes_on_the_results": {"notes": ["The free electrons' plasma energy is 1.76 eV (1.9 across c and 1.5 along c). The plasmon is given for light polarised across c, where the crystal conducts best. That polarisation's ε₁ first rises through zero at 0.44 eV, but with an ε₂ of 5.3 that is too damped to count as a plasmon. The lowest zero that is sharp, or has little loss, is the plasmon at 15.95 eV.", "Up to 8 eV, the mean ε₂ of the transitions between bands has local peaks of 21 at 1.4 eV and 10 at 4.7 eV. For light polarised across c, the ε₂ of the transitions between bands is already over 1 at 0.3 eV, the lowest energy that is looked at, so no onset is given. But it falls under 1 higher up. Counting only energies below 5 eV, it stays there longest from 0.48 eV, and that stretch ends at 0.74 eV. A clear window, in which it stays under 1 just above the plasmon, is looked for only where the plasmon lies under 5 eV.", "At 633 nm, by axis, ε is 2.4 + 17i across c and 5.6 + 7.8i along c. Depending on the polarisation, it reflects 48% across c and 32% along c, a contrast of 17 points by the unrounded values.", "Between 0.5 and 5 eV, a small sphere of it in water absorbs with its most prominent peak at 2.43 eV, where its cross-section for each volume is 23 μm² per μm³ and ε is −0.01 + 7.1i for the polarisation that absorbs most. By 5 eV that cross-section has risen further, to 42. The sphere's plasmon needs ε₁ near −3.5 and a small ε₂.", "From 6.11 eV to 7.08 eV, ε₁ is negative for one polarisation and positive for another, and that is the widest of several such stretches. But to count as hyperbolic it has to be larger in size than ε₂ in both, and no such range is 0.05 eV wide. Within that stretch it comes nearest at 6.40 eV, where ε is −2.2 + 4.5i across c and 1.2 + 6.3i along c."]}, "run_times": {"this_property": ["r²SCAN single point with independent-particle optics (4 atoms, 784 k-points, 37 empty bands): 2.9 min on 4 vCPUs (AMD EPYC)."]}}